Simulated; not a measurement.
{"film": "amorphous In–Ga oxide (In:Ga = 2:1)", "defect": "one H in an oxygen vacancy", "method": "Plane-wave PAW DFT in VASP 6.6.1, with the potentials In_d, Ga_d_GW, Zn, O and H, at 450 eV, in a periodic amorphous cell of about 72 metal atoms, made self-consistent at the one k-point (¼, ¼, ¼). Each run begins with a rough one in PBEsol, which in a charged cell gives a BRMIX warning, as it starts from neutral atoms. Every run is a single point at a structure that r²SCAN relaxed in our DFT code, in a cell that a learned potential had quenched. A defect's structure is a minimum from a search about one site. It needn't be the lowest there, nor its charge the stable one. The cell has one defect for about 100 O, and a uniform background cancels any charge. Its O are matched to the perfect film's by the least movement, which also names any vacant site, and a distance from the defect is from the nearest of that site and its H. r²SCAN and LAK are meta-GGAs, and HSE06 is a screened hybrid. A hyperfine coupling, as ESR or ENDOR sees it, is between the cell's one unpaired electron and a nucleus, with the atoms at rest, scalar relativity and no spin–orbit coupling. It has an isotropic (Fermi contact) part and a dipolar one, and its principal values include both. The core's polarisation is included for O, and left out for the metals. The nuclear g-factors are 5.586 for ¹H, −0.758 for ¹⁷O, 1.231 for ¹¹⁵In, 1.344 for ⁶⁹Ga and 0.350 for ⁶⁷Zn, from PySCF's table. An atom's spin is that within its own sphere, so the atoms' spins add up to less than one, and H's small sphere holds only about 37% of a neutral H atom's. The spread is the share of the atoms over which the spin lies, by the participation ratio of their spins' sizes. The pattern's standard deviation is that in field of all the ESR lines together, resolved splittings included, from the couplings of all the cell's In, Ga and H, taken as those isotopes, over all directions, at a g of 2 and in a much greater field. It isn't one line's width, and where one nucleus gives most of it, ESR may see separate lines. In, Ga and Zn count as bonded to O within 2.65, 2.35 and 2.5 Å, and to H within 2.45, 2.2 and 2.25, and H to O within 1.3. Sites with no such form, which can be most of them, give no value. Two sites that lead to one form count once, and a quantity is over those that have it in all its methods.", "film's_making": "The film is modelled by 8 cubic, periodic and stoichiometric cells of 180 atoms, with no surface and no hydrogen of their own. A learned potential cooled each from a melt, at 10 K/ps from 1,900 to 700 K, at no pressure. r²SCAN relaxed the cells to zero pressure, though a cube keeps a shear stress of about 1 GPa, and aged them: it put a vacancy (neutral, and +2) or a proton at each O, or a hydride beside each metal atom, relaxed, undid that and relaxed again, and kept any form that was over 0.04 eV lower with no O–O or metal–metal bond. A wider search can still find lower ones. A sputtered or ALD film isn't made so, and its structure may differ.", "known_errors": "Such a form is almost never the stable one, and many sites have none. Of about 2,100, 99% lay over the mean of the two neighbouring charges in HSE06, and a neutral H atom by 1.7 to 3.2 eV. In eight small radicals in r²SCAN, each element's largest principal values were on average within 3% of those of PySCF with all electrons. In another, whose spin lies in a p orbital of O, r²SCAN's isotropic part there was 50% too large, and HSE06's 4%. At a Zn with spin in its d shell, the core's term that is left out can exceed the isotropic coupling. In six defects' cells in r²SCAN, four k-points moved the largest isotropic coupling by at most 3%, though in three the gap closed, so a larger cell, which wasn't tried, might not hold the electron so. LAK's and HSE06's values are at r²SCAN's structure, and would differ at their own. No second code has repeated a film.", "lab_check": "Against the largest principal values at ten nuclei, of interstitial Zn in ZnSe, H in CaF₂, muonium in MgO and the radicals ZnH, GaO and InO, HSE06's median miss was 5%, with eight within 30%, which passes our bars of 15% and three quarters. r²SCAN's was 5%, and LAK's 6%. But the only Ga and In among them, in GaO and InO, were 46 and 68% too small in HSE06, 30 and 44% in r²SCAN, and 10 and 12% in LAK. We found no measured coupling of a vacancy, or in a film.", "summary_of": "Hyperfine couplings", "density_g/cm³": 6.44, "cells": 4, "the standard deviation of the whole ESR pattern at charge 0 (with one electron trapped on metals), in mT": {"values": 6, "how_many_of_those_are_of_a_form_that": {"is shallow in r²SCAN, and may ionise in a larger cell": 4, "lies over another that a wider search found at its site": 3, "relaxes to another structure in HSE06": 1, "is a separate and much higher structure": 1}, "mean": {"r²SCAN": 373.7, "LAK": 386.2, "HSE06": 394.5}, "standard_deviation": {"r²SCAN": 162.9, "LAK": 175.7, "HSE06": 172.3}, "least": {"r²SCAN": 93.2, "LAK": 97.0, "HSE06": 95.1}}, "¹H's isotropic coupling at an H that isn't a hydroxyl's at charge 0 (with one electron trapped on metals), in MHz": {"values": 6, "how_many_of_those_are_of_a_form_that": {"is shallow in r²SCAN, and may ionise in a larger cell": 4, "lies over another that a wider search found at its site": 3, "relaxes to another structure in HSE06": 1, "is a separate and much higher structure": 1}, "mean": {"r²SCAN": 52, "LAK": 45, "HSE06": 46}, "standard_deviation": {"r²SCAN": 36, "LAK": 32, "HSE06": 34}, "least": {"r²SCAN": 25, "LAK": 24}, "most": {"r²SCAN": 108, "LAK": 96, "HSE06": 101}}, "¹¹⁵In's isotropic coupling at the metal with the most spin at charge 0 (with one electron trapped on metals), in MHz": {"values": 5, "how_many_of_those_are_of_a_form_that": {"is shallow in r²SCAN, and may ionise in a larger cell": 3, "lies over another that a wider search found at its site": 3, "relaxes to another structure in HSE06": 1, "is a separate and much higher structure": 1}, "mean": {"r²SCAN": 4141, "LAK": 4284, "HSE06": 4382}, "standard_deviation": {"r²SCAN": 997, "LAK": 1174, "HSE06": 1032}}}